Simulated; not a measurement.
{"material": "amorphous Ta₀.₈La₀.₂O₂.₃ on Ge", "family": "amorphous insulators on silicon, germanium and other cubic channels", "design": {"channel": "Ge", "host": "Ta", "guest": "La", "share": 0.2, "nitrogen": 0}, "what": "one periodic stack of amorphous Ta₀.₈La₀.₂O₂.₃ and Ge(001), with two interfaces", "formula": "La7Ta29Ge88O99", "method": "A stack is periodic, with two abrupt interfaces on Ge(001), and has no native oxide, interlayer, hydrogen or fixed charge. The insulator has just enough extra anions to take the electrons of the faces' cut bonds. The insulator was melted and quenched between the faces by the learned potential PET-MAD, with every mass set to 25 u, under restraints that keep the channel whole, its back bonds free of anions, the anions apart and the film unpolarised. Then r²SCAN relaxed it for up to about eight steps at one k-point, with the channel's inner planes held, and lined up the two sides by the potentials at their atoms. The insulator's edges are medians over 6 cells of the glass alone, which PET-MAD quenched and r²SCAN relaxed. They are from PBE0 with 1/ε∞ of exact exchange, in one snapshot of PET-MAD's zero-point and 300 K vibrations. The channel's edges are HSE06's at r²SCAN's lattice, with the valence edge raised as spin–orbit coupling raises r²SCAN's. The code is our DFT code, but for the channel's lattice and spin–orbit shift and the glass's ε∞, which are VASP's.", "check_against_measurements": {"summary": "This method failed its check, against internal photoemission from one group on 12 channels and photoemission from seven groups on silicon. Between channels, a change in the insulator's conduction edge over the channel's valence edge was 0.68 eV off (root mean square), where 0.5 was allowed and predicting no change gives 0.70. A change of insulator was 0.69 eV off for electrons, against 0.64, and 0.87 for holes, against 0.92. Without silica, both were about twice as far off as predicting no change. Against internal photoemission, the conduction edges of insulators other than silica lay 0.5 eV too low on silicon, on average, and 0.5 eV too high on germanium. Barriers for holes were 0.7 eV too high on average, and Al₂O₃'s and HfO₂'s on silicon 0.9 to 2.3 eV too high. Nine of the alloy channels weren't compared, SiGe among them. The channel's gap, which the barrier for electrons subtracts, is unchecked, as are the density, the permittivity and the bonds.", "properties": {}}, "caveats": ["The potential feels no long-range field, and it sets where the ions near the interface end up, and so the interface's dipole. Melting eight pairs again in r²SCAN moved their mean barriers by up to 0.7 eV, and the standard errors leave that out.", "A stack has a gap if r²SCAN gives it over 0.3 eV at its one k-point. The others are averaged in, and the mean is unsound if they are the majority.", "By our own rule, a cell is partly crystallised if its cations' strongest Bragg peak is over half a perfect crystal's. Glassy ones have 0.15 to 0.4 of it, and some lie between.", "The hybrid's gaps of these glasses can miss those of real films by about 2 eV either way. Silica's is 9.9 eV against a measured 8.9 (Afanas'ev and Stesmans, 2000)."], "this_stack": {"electron_barrier_ev": 2.185, "hole_barrier_ev": 2.887, "r2scan_gap_at_one_k_point_ev": 0.728}, "mean_of_all_stacks": {"electron_barrier_ev": 2.191, "hole_barrier_ev": 2.88, "percent_with_a_gap": 100.0}, "partly_crystallised": false, "strongest_bragg_peak_of_the_cations": 0.292, "mean_atom_of_the_channel_faces": {"bonds_to_insulator_anions": 2.062, "bonds_to_insulator_cations": 0.0, "bonds_along_the_face": 0.0, "share_with_under_four_bonds": 0.0}, "largest_force_left_ev_angstrom": 0.056, "quench_ps": 13.8, "structure_from_learned_potential": {"lattice_angstrom": [[11.361, 0.0, 0.0], [0.0, 11.361, 0.0], [0.0, 0.0, 32.171]], "sites_fractional": [["Ge", 0.0249, 0.0167, 0.4406], ["Ge", 0.2331, 0.2342, 0.4426], ["Ge", 0.0048, 0.5279, 0.4414], ["Ge", 0.2241, 0.724, 0.446], ["Ge", 0.5193, 0.0045, 0.4383], ["Ge", 0.7226, 0.2097, 0.4352], ["Ge", 0.5624, 0.5147, 0.4494], ["Ge", 0.7379, 0.7576, 0.4385], ["Ge", 0.1192, 0.3783, 0.4011], ["Ge", 0.3774, 0.1262, 0.3989], ["Ge", 0.1306, 0.8698, 0.3982], ["Ge", 0.3832, 0.6146, 0.4076], ["Ge", 0.6296, 0.3711, 0.3956], ["Ge", 0.8776, 0.1148, 0.3961], ["Ge", 0.6235, 0.877, 0.3916], ["Ge", 0.8741, 0.6373, 0.3958], ["Ge", 0.9988, 0.2512, 0.3548], ["Ge", 0.2527, 0.0001, 0.3545], ["Ge", 0.0027, 0.7545, 0.3527], ["Ge", 0.2536, 0.4996, 0.3575], ["Ge", 0.4973, 0.2516, 0.3533], ["Ge", 0.7525, 0.9982, 0.351], ["Ge", 0.4934, 0.7432, 0.3553], ["Ge", 0.7542, 0.5019, 0.3533], ["Ge", 0.125, 0.125, 0.309], ["Ge", 0.375, 0.375, 0.309], ["Ge", 0.125, 0.625, 0.309], ["Ge", 0.375, 0.875, 0.309], ["Ge", 0.625, 0.125, 0.309], ["Ge", 0.875, 0.375, 0.309], ["Ge", 0.625, 0.625, 0.309], ["Ge", 0.875, 0.875, 0.309], ["Ge", 0.0, 0.0, 0.2649], ["Ge", 0.25, 0.25, 0.2649], ["Ge", 0.0, 0.5, 0.2649], ["Ge", 0.25, 0.75, 0.2649], ["Ge", 0.5, 0.0, 0.2649], ["Ge", 0.75, 0.25, 0.2649], ["Ge", 0.5, 0.5, 0.2649], ["Ge", 0.75, 0.75, 0.2649], ["Ge", 0.125, 0.375, 0.2207], ["Ge", 0.375, 0.125, 0.2207], ["Ge", 0.125, 0.875, 0.2207], ["Ge", 0.375, 0.625, 0.2207], ["Ge", 0.625, 0.375, 0.2207], ["Ge", 0.875, 0.125, 0.2207], ["Ge", 0.625, 0.875, 0.2207], ["Ge", 0.875, 0.625, 0.2207], ["Ge", 0.0, 0.25, 0.1766], ["Ge", 0.25, 0.0, 0.1766], ["Ge", 0.0, 0.75, 0.1766], ["Ge", 0.25, 0.5, 0.1766], ["Ge", 0.5, 0.25, 0.1766], ["Ge", 0.75, 0.0, 0.1766], ["Ge", 0.5, 0.75, 0.1766], ["Ge", 0.75, 0.5, 0.1766], ["Ge", 0.125, 0.125, 0.1324], ["Ge", 0.375, 0.375, 0.1324], ["Ge", 0.125, 0.625, 0.1324], ["Ge", 0.375, 0.875, 0.1324], ["Ge", 0.625, 0.125, 0.1324], ["Ge", 0.875, 0.375, 0.1324], ["Ge", 0.625, 0.625, 0.1324], ["Ge", 0.875, 0.875, 0.1324], ["Ge", 0.004, 0.0002, 0.0854], ["Ge", 0.2462, 0.2559, 0.087], ["Ge", 0.0003, 0.5014, 0.087], ["Ge", 0.2509, 0.7573, 0.0876], ["Ge", 0.4904, 0.003, 0.0868], ["Ge", 0.7562, 0.2469, 0.0874], ["Ge", 0.4907, 0.5083, 0.0895], ["Ge", 0.7525, 0.7502, 0.0882], ["Ge", 0.1356, 0.3913, 0.0408], ["Ge", 0.357, 0.1263, 0.041], ["Ge", 0.1539, 0.9003, 0.0416], ["Ge", 0.3773, 0.6369, 0.0421], ["Ge", 0.6218, 0.3819, 0.0525], ["Ge", 0.8836, 0.1278, 0.0383], ["Ge", 0.6231, 0.8747, 0.0466], ["Ge", 0.8799, 0.6293, 0.043], ["Ge", 0.0235, 0.2593, 0.9953], ["Ge", 0.2718, 0.0316, 0.9719], ["Ge", 0.0309, 0.7531, 0.0081], ["Ge", 0.2344, 0.5478, 0.994], ["Ge", 0.51, 0.2485, 0.0093], ["Ge", 0.715, 0.0255, 0.0032], ["Ge", 0.5372, 0.7248, 0.9996], ["Ge", 0.732, 0.5065, 0.0063], ["O", 0.9177, 0.4852, 0.8275], ["O", 0.996, 0.6019, 0.5989], ["O", 0.324, 0.0186, 0.6329], ["O", 0.2966, 0.7185, 0.7809], ["Ta", 0.7626, 0.795, 0.7698], ["O", 0.7679, 0.808, 0.5627], ["O", 0.1311, 0.1225, 0.4555], ["O", 0.7295, 0.3601, 0.8706], ["O", 0.2498, 0.7106, 0.8696], ["O", 0.0685, 0.6445, 0.8194], ["Ta", 0.2502, 0.0178, 0.8713], ["O", 0.7622, 0.7731, 0.7084], ["O", 0.4199, 0.966, 0.9725], ["O", 0.2497, 0.5948, 0.5756], ["Ta", 0.333, 0.3233, 0.8262], ["O", 0.2792, 0.2655, 0.4951], ["Ta", 0.9991, 0.5321, 0.7747], ["O", 0.5535, 0.8999, 0.635], ["Ta", 0.319, 0.0469, 0.705], ["O", 0.1148, 0.621, 0.4625], ["O", 0.976, 0.8458, 0.9674], ["O", 0.8614, 0.5269, 0.9037], ["La", 0.8173, 0.2767, 0.807], ["O", 0.4221, 0.2139, 0.5799], ["O", 0.4837, 0.3333, 0.8658], ["Ta", 0.8691, 0.6569, 0.6858], ["O", 0.8924, 0.6304, 0.7466], ["Ta", 0.8271, 0.3476, 0.9163], ["O", 0.3953, 0.9263, 0.8874], ["O", 0.647, 0.6433, 0.4586], ["O", 0.2994, 0.5319, 0.9447], ["O", 0.221, 0.5685, 0.6608], ["Ta", 0.0093, 0.9678, 0.7336], ["O", 0.6513, 0.1606, 0.7694], ["O", 0.6255, 0.4397, 0.4946], ["O", 0.1837, 0.3035, 0.8063], ["O", 0.7929, 0.8402, 0.4795], ["O", 0.1084, 0.4696, 0.8916], ["O", 0.6932, 0.0716, 0.6858], ["O", 0.5565, 0.4916, 0.6378], ["O", 0.9579, 0.1722, 0.6258], ["Ta", 0.6744, 0.4348, 0.6724], ["Ta", 0.5861, 0.1484, 0.7164], ["O", 0.2113, 0.1751, 0.6733], ["O", 0.9374, 0.9562, 0.6821], ["Ta", 0.9933, 0.5689, 0.872], ["O", 0.3383, 0.3768, 0.6382], ["O", 0.9485, 0.9461, 0.5784], ["O", 0.1114, 0.9085, 0.8596], ["O", 0.4018, 0.8471, 0.5696], ["La", 0.5347, 0.0251, 0.8132], ["O", 0.481, 0.6034, 0.8855], ["Ta", 0.3934, 0.5301, 0.6566], ["O", 0.8044, 0.7084, 0.6321], ["O", 0.6719, 0.4134, 0.7907], ["O", 0.4118, 0.6914, 0.6441], ["O", 0.7955, 0.2783, 0.4768], ["Ta", 0.401, 0.8616, 0.6326], ["O", 0.5539, 0.1104, 0.907], ["O", 0.1234, 0.191, 0.9581], ["O", 0.518, 0.769, 0.9471], ["O", 0.6867, 0.9656, 0.9525], ["O", 0.6347, 0.6109, 0.985], ["O", 0.7283, 0.3009, 0.6408], ["Ta", 0.326, 0.5749, 0.8872], ["Ta", 0.8955, 0.8792, 0.5282], ["Ta", 0.3322, 0.2144, 0.6311], ["La", 0.1384, 0.284, 0.7363], ["O", 0.1788, 0.9491, 0.9307], ["O", 0.3603, 0.1481, 0.847], ["La", 0.2195, 0.7302, 0.7143], ["O", 0.1366, 0.5248, 0.7452], ["O", 0.9123, 0.4899, 0.485], ["O", 0.6236, 0.1081, 0.459], ["O", 0.7529, 0.4085, 0.9648], ["O", 0.9622, 0.7315, 0.5338], ["La", 0.7557, 0.9255, 0.6367], ["O", 0.4605, 0.8943, 0.4717], ["O", 0.2269, 0.0088, 0.5387], ["O", 0.1298, 0.1396, 0.8747], ["O", 0.3157, 0.1126, 0.9242], ["O", 0.1603, 0.9607, 0.7018], ["La", 0.6582, 0.5535, 0.8503], ["Ta", 0.5175, 0.9219, 0.9256], ["Ta", 0.8536, 0.6652, 0.5764], ["O", 0.438, 0.1681, 0.6774], ["O", 0.7407, 0.0839, 0.59], ["O", 0.835, 0.3174, 0.5557], ["Ta", 0.3076, 0.162, 0.5403], ["O", 0.9558, 0.3766, 0.7592], ["O", 0.12, 0.6484, 0.9803], ["O", 0.5994, 0.3244, 0.7093], ["O", 0.7323, 0.1093, 0.8439], ["O", 0.523, 0.5875, 0.7945], ["O", 0.473, 0.0384, 0.7386], ["Ta", 0.7849, 0.4144, 0.5112], ["O", 0.9847, 0.9741, 0.4908], ["O", 0.8943, 0.9746, 0.8975], ["O", 0.7683, 0.6964, 0.8154], ["O", 0.4267, 0.0668, 0.5173], ["O", 0.7877, 0.1847, 0.9277], ["O", 0.1015, 0.8399, 0.7671], ["O", 0.4143, 0.5175, 0.7119], ["O", 0.2653, 0.1244, 0.7504], ["O", 0.4647, 0.3012, 0.9592], ["Ta", 0.8199, 0.2166, 0.6026], ["O", 0.6495, 0.5413, 0.7176], ["Ta", 0.1076, 0.282, 0.9045], ["O", 0.8334, 0.4987, 0.6697], ["Ta", 0.0224, 0.8808, 0.9118], ["O", 0.2724, 0.3174, 0.8934], ["O", 0.1992, 0.8061, 0.6246], ["O", 0.3107, 0.4855, 0.8385], ["Ta", 0.1942, 0.7894, 0.8151], ["O", 0.006, 0.1217, 0.7491], ["O", 0.2896, 0.9359, 0.8193], ["O", 0.7693, 0.5427, 0.5543], ["O", 0.0212, 0.7014, 0.6787], ["O", 0.9564, 0.2912, 0.8765], ["La", 0.097, 0.0135, 0.6255], ["Ta", 0.4361, 0.2303, 0.9073], ["O", 0.2555, 0.794, 0.4937], ["Ta", 0.3541, 0.9083, 0.5196], ["O", 0.8813, 0.9082, 0.7701], ["Ta", 0.1545, 0.6482, 0.6138], ["O", 0.9846, 0.3494, 0.9508], ["O", 0.2053, 0.1873, 0.5896], ["O", 0.634, 0.9189, 0.8789], ["O", 0.9964, 0.7282, 0.8944], ["O", 0.3641, 0.8759, 0.6932], ["Ta", 0.5436, 0.4684, 0.7594], ["O", 0.6261, 0.1514, 0.9982], ["Ta", 0.7412, 0.0486, 0.8963], ["O", 0.6299, 0.8769, 0.7804], ["O", 0.4249, 0.3472, 0.7778]]}, "structure_after_r2scan": {"lattice_angstrom": [[11.361, 0.0, 0.0], [0.0, 11.361, 0.0], [0.0, 0.0, 32.171]], "sites_fractional": [["Ge", 0.0217, 0.0153, 0.439], ["Ge", 0.2267, 0.2348, 0.4423], ["Ge", 0.0051, 0.5266, 0.4396], ["Ge", 0.2216, 0.7217, 0.4434], ["Ge", 0.5177, 0.0057, 0.4397], ["Ge", 0.7238, 0.2084, 0.435], ["Ge", 0.5656, 0.5141, 0.4471], ["Ge", 0.7337, 0.7577, 0.436], ["Ge", 0.1168, 0.3769, 0.4], ["Ge", 0.3756, 0.1273, 0.4009], ["Ge", 0.1269, 0.8683, 0.3976], ["Ge", 0.3827, 0.6142, 0.4073], ["Ge", 0.6307, 0.3693, 0.3952], ["Ge", 0.8761, 0.1143, 0.3953], ["Ge", 0.6181, 0.8788, 0.3913], ["Ge", 0.873, 0.6375, 0.3958], ["Ge", 0.9977, 0.2496, 0.3535], ["Ge", 0.2525, 0.0002, 0.3547], ["Ge", 0.0013, 0.753, 0.3516], ["Ge", 0.2533, 0.4992, 0.3567], ["Ge", 0.4961, 0.2497, 0.3533], ["Ge", 0.7507, 0.9969, 0.3504], ["Ge", 0.4924, 0.7422, 0.3543], ["Ge", 0.7543, 0.5012, 0.3528], ["Ge", 0.125, 0.125, 0.309], ["Ge", 0.375, 0.375, 0.309], ["Ge", 0.125, 0.625, 0.309], ["Ge", 0.375, 0.875, 0.309], ["Ge", 0.625, 0.125, 0.309], ["Ge", 0.875, 0.375, 0.309], ["Ge", 0.625, 0.625, 0.309], ["Ge", 0.875, 0.875, 0.309], ["Ge", 0.0, 0.0, 0.2649], ["Ge", 0.25, 0.25, 0.2649], ["Ge", 0.0, 0.5, 0.2649], ["Ge", 0.25, 0.75, 0.2649], ["Ge", 0.5, 0.0, 0.2649], ["Ge", 0.75, 0.25, 0.2649], ["Ge", 0.5, 0.5, 0.2649], ["Ge", 0.75, 0.75, 0.2649], ["Ge", 0.125, 0.375, 0.2207], ["Ge", 0.375, 0.125, 0.2207], ["Ge", 0.125, 0.875, 0.2207], ["Ge", 0.375, 0.625, 0.2207], ["Ge", 0.625, 0.375, 0.2207], ["Ge", 0.875, 0.125, 0.2207], ["Ge", 0.625, 0.875, 0.2207], ["Ge", 0.875, 0.625, 0.2207], ["Ge", 0.0, 0.25, 0.1766], ["Ge", 0.25, 0.0, 0.1766], ["Ge", 0.0, 0.75, 0.1766], ["Ge", 0.25, 0.5, 0.1766], ["Ge", 0.5, 0.25, 0.1766], ["Ge", 0.75, 0.0, 0.1766], ["Ge", 0.5, 0.75, 0.1766], ["Ge", 0.75, 0.5, 0.1766], ["Ge", 0.125, 0.125, 0.1324], ["Ge", 0.375, 0.375, 0.1324], ["Ge", 0.125, 0.625, 0.1324], ["Ge", 0.375, 0.875, 0.1324], ["Ge", 0.625, 0.125, 0.1324], ["Ge", 0.875, 0.375, 0.1324], ["Ge", 0.625, 0.625, 0.1324], ["Ge", 0.875, 0.875, 0.1324], ["Ge", 0.005, 0.9999, 0.0855], ["Ge", 0.2462, 0.2543, 0.0874], ["Ge", 0.9985, 0.5011, 0.0885], ["Ge", 0.2524, 0.7564, 0.0876], ["Ge", 0.4885, 0.0021, 0.0864], ["Ge", 0.7554, 0.2454, 0.0878], ["Ge", 0.4924, 0.5055, 0.0901], ["Ge", 0.7509, 0.7492, 0.0887], ["Ge", 0.1285, 0.3866, 0.0429], ["Ge", 0.3572, 0.1279, 0.0399], ["Ge", 0.1492, 0.894, 0.0408], ["Ge", 0.3741, 0.6294, 0.0425], ["Ge", 0.6205, 0.3777, 0.0521], ["Ge", 0.8799, 0.1233, 0.0381], ["Ge", 0.6181, 0.8693, 0.0465], ["Ge", 0.8758, 0.6243, 0.044], ["Ge", 0.0188, 0.255, 0.9976], ["Ge", 0.2694, 0.0188, 0.9754], ["Ge", 0.0255, 0.7453, 0.0106], ["Ge", 0.2251, 0.5384, 0.9973], ["Ge", 0.5101, 0.2465, 0.0082], ["Ge", 0.7104, 0.0195, 0.0042], ["Ge", 0.534, 0.7163, 0.0005], ["Ge", 0.7313, 0.5008, 0.0071], ["O", 0.9176, 0.4694, 0.828], ["O", 0.0045, 0.5985, 0.5918], ["O", 0.3121, 0.0067, 0.6319], ["O", 0.2876, 0.7016, 0.7859], ["Ta", 0.7512, 0.7729, 0.7659], ["O", 0.7614, 0.8027, 0.5587], ["O", 0.135, 0.1135, 0.4536], ["O", 0.7209, 0.3534, 0.8709], ["O", 0.227, 0.6815, 0.8718], ["O", 0.0489, 0.6421, 0.8187], ["Ta", 0.2441, 0.0036, 0.8747], ["O", 0.7486, 0.7566, 0.7045], ["O", 0.4163, 0.9526, 0.9749], ["O", 0.2727, 0.5575, 0.5979], ["Ta", 0.3202, 0.3055, 0.8246], ["O", 0.2561, 0.2714, 0.496], ["Ta", 0.9848, 0.5199, 0.7744], ["O", 0.5486, 0.8935, 0.634], ["Ta", 0.3075, 0.037, 0.7054], ["O", 0.1172, 0.616, 0.4613], ["O", 0.9665, 0.8361, 0.9699], ["O", 0.8592, 0.5154, 0.9037], ["La", 0.7956, 0.2697, 0.8059], ["O", 0.4059, 0.2009, 0.578], ["O", 0.4747, 0.3148, 0.8626], ["Ta", 0.8674, 0.6525, 0.6819], ["O", 0.8977, 0.6301, 0.7422], ["Ta", 0.8211, 0.3412, 0.9163], ["O", 0.3857, 0.9116, 0.8911], ["O", 0.6433, 0.6449, 0.4575], ["O", 0.2839, 0.5091, 0.9484], ["O", 0.2119, 0.5626, 0.671], ["Ta", 0.0017, 0.9472, 0.7332], ["O", 0.6431, 0.1502, 0.7691], ["O", 0.63, 0.4374, 0.492], ["O", 0.1695, 0.277, 0.8073], ["O", 0.7866, 0.8458, 0.4762], ["O", 0.1049, 0.463, 0.8921], ["O", 0.6831, 0.0634, 0.6856], ["O", 0.5454, 0.4858, 0.6367], ["O", 0.9461, 0.1589, 0.6278], ["Ta", 0.6606, 0.4295, 0.672], ["Ta", 0.5755, 0.1396, 0.7162], ["O", 0.2017, 0.1627, 0.674], ["O", 0.9288, 0.9267, 0.6816], ["Ta", 0.9877, 0.5621, 0.8719], ["O", 0.3316, 0.359, 0.6408], ["O", 0.9378, 0.942, 0.5775], ["O", 0.1055, 0.8948, 0.8631], ["O", 0.3984, 0.8448, 0.5687], ["La", 0.5325, 0.0098, 0.813], ["O", 0.4538, 0.5722, 0.8877], ["Ta", 0.3767, 0.5234, 0.6503], ["O", 0.82, 0.7129, 0.6276], ["O", 0.6447, 0.3987, 0.7902], ["O", 0.408, 0.6894, 0.6468], ["O", 0.7988, 0.2692, 0.4777], ["Ta", 0.397, 0.8537, 0.6315], ["O", 0.5475, 0.0988, 0.9071], ["O", 0.1214, 0.1864, 0.9618], ["O", 0.5138, 0.7561, 0.9473], ["O", 0.6809, 0.958, 0.9536], ["O", 0.637, 0.6082, 0.9863], ["O", 0.7257, 0.2981, 0.6415], ["Ta", 0.2983, 0.5412, 0.8888], ["Ta", 0.8855, 0.8831, 0.5254], ["Ta", 0.3218, 0.2, 0.6306], ["La", 0.1198, 0.2678, 0.7379], ["O", 0.1722, 0.9391, 0.9342], ["O", 0.349, 0.1328, 0.8493], ["La", 0.2328, 0.7212, 0.7186], ["O", 0.1282, 0.4973, 0.7515], ["O", 0.9126, 0.4842, 0.4829], ["O", 0.6251, 0.1075, 0.4592], ["O", 0.7485, 0.403, 0.9651], ["O", 0.9585, 0.7374, 0.5283], ["La", 0.7507, 0.923, 0.6346], ["O", 0.4702, 0.8934, 0.4747], ["O", 0.2197, 0.0008, 0.5404], ["O", 0.1237, 0.1275, 0.8797], ["O", 0.3121, 0.1019, 0.9274], ["O", 0.1513, 0.9445, 0.7001], ["La", 0.6265, 0.5354, 0.8483], ["Ta", 0.5123, 0.9098, 0.9273], ["Ta", 0.8574, 0.6655, 0.5714], ["O", 0.4286, 0.1511, 0.6766], ["O", 0.7303, 0.0855, 0.5888], ["O", 0.8357, 0.3158, 0.5562], ["Ta", 0.2872, 0.1593, 0.5388], ["O", 0.9322, 0.3681, 0.7569], ["O", 0.1145, 0.6418, 0.9827], ["O", 0.5842, 0.3132, 0.7072], ["O", 0.7252, 0.0975, 0.8442], ["O", 0.4954, 0.5722, 0.7925], ["O", 0.4611, 0.0334, 0.7403], ["Ta", 0.7872, 0.4088, 0.51], ["O", 0.977, 0.9811, 0.4897], ["O", 0.8868, 0.9664, 0.8998], ["O", 0.7489, 0.6668, 0.8093], ["O", 0.4012, 0.0717, 0.5092], ["O", 0.7786, 0.1776, 0.9276], ["O", 0.1009, 0.8303, 0.7683], ["O", 0.4059, 0.5076, 0.7083], ["O", 0.2469, 0.1049, 0.7515], ["O", 0.4672, 0.294, 0.9572], ["Ta", 0.8143, 0.2141, 0.6027], ["O", 0.6394, 0.5279, 0.719], ["Ta", 0.101, 0.2715, 0.9073], ["O", 0.819, 0.501, 0.6673], ["Ta", 0.0131, 0.8708, 0.9148], ["O", 0.2666, 0.3123, 0.8946], ["O", 0.1949, 0.7906, 0.6222], ["O", 0.2949, 0.4655, 0.8358], ["Ta", 0.1817, 0.7752, 0.8183], ["O", 0.9897, 0.1016, 0.747], ["O", 0.2818, 0.9188, 0.8231], ["O", 0.7725, 0.5407, 0.5521], ["O", 0.027, 0.6794, 0.672], ["O", 0.952, 0.2829, 0.8791], ["La", 0.0886, 0.002, 0.6247], ["Ta", 0.43, 0.2186, 0.9068], ["O", 0.2548, 0.7938, 0.491], ["Ta", 0.3499, 0.906, 0.5184], ["O", 0.8745, 0.8807, 0.7685], ["Ta", 0.1451, 0.6358, 0.6215], ["O", 0.9773, 0.3406, 0.9526], ["O", 0.1901, 0.1799, 0.5902], ["O", 0.6262, 0.9082, 0.8798], ["O", 0.9811, 0.7206, 0.8959], ["O", 0.3609, 0.8715, 0.6934], ["Ta", 0.5178, 0.4563, 0.756], ["O", 0.6242, 0.1461, 0.9989], ["Ta", 0.7336, 0.0402, 0.8973], ["O", 0.6235, 0.8626, 0.7784], ["O", 0.4044, 0.3283, 0.7745]]}, "definitions": "The barrier for holes is the channel's valence edge less the insulator's, and that for electrons is the insulator's conduction edge less the channel's. By our own rule, the glass's valence edge passes over one filled level for every 20 anions, which in oxides usually puts it 0.2 to 0.7 eV under the highest, and with nitrogen can put it further. Its conduction edge passes over up to as many empty levels that are spread over fewer than ten atoms.", "run_times": ["r²SCAN and HSE06 on the channel's crystal in our DFT code (8 atoms): 44 s on 16 vCPUs (Intel Xeon).", "melt, quench and vibrations of the glass with PET-MAD, 6 runs (99 atoms): 1,501 to 2,446 s each on 4 vCPUs (AMD EPYC).", "r²SCAN relaxation of the glass in our DFT code, 6 runs (99 atoms): 170 to 598 s each on 16 vCPUs (AMD EPYC, Intel Xeon).", "levels of the glass in our DFT code, once with HSE06 and twice with dielectric-dependent PBE0, 6 runs (99 atoms): 294 to 474 s each on 16 vCPUs (AMD EPYC, Intel Xeon).", "melt and quench of the insulator on the channel with PET-MAD, 10 runs (223 atoms): 635 to 1,416 s each on 16 vCPUs (AMD EPYC, Intel Xeon).", "r²SCAN relaxation of the stack in our DFT code, 10 runs (223 atoms): 253 to 836 s each on 16 vCPUs (AMD EPYC, Intel Xeon)."]}